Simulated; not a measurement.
{"step": "Al(CH3)2Br* → Al(CH3)2* + Br*", "face": "Mo(111)", "about": "Part of a network of reactions for the thermal atomic layer deposition of Mo on itself. The slab was cut from the crystal at rev-vdW-DF2's lattice (a = 3.149 Å), and is 9.7 Å thick, with its lowest 50% of atoms held. In rev-vdW-DF2 its surface energy is 8% above that of the lowest face that was tried, (110). In rev-vdW-DF2's tests of this slab with Cl, CO and an adatom, a finer k-mesh than the energies' moved an energy of adsorption by up to 0.03 eV (1.5%), a wider cell (where the site was the same) by 0.010 eV (0.6%), and more held layers by 0.06 eV (3.7%), where the percentages are of those energies' mean size.", "method": "Plane-wave PAW DFT in our DFT code. rev-vdW-DF2 made the structures and vibrations, from starts that learned potentials proposed, and r²SCAN+rVV10, optB88-vdW and RPBE are single points on those structures. optB88-vdW is close kin to rev-vdW-DF2, so their agreement shows little, and RPBE has no dispersion, so it binds large fragments too weakly. A star marks what is adsorbed. Each fragment is alone in its cell on a clean face, where a film that grows is crowded and rough. Energies are electronic, with no zero-point energy unless they say so. The slab is Mo84, with its lowest 42 atoms held, in a cell of 1.20 nm² by 25 Å, with a dipole correction. Its k-mesh is 2×2 shifted for structures and 3×3 shifted for energies, which are extrapolated from a Gaussian smearing of 0.2 eV. Each energy had a search for lower electronic states. rev-vdW-DF2's also tested for a magnet, and the other methods have spin only where it found one. Wavenumbers are with the slab held still, so by the reduced mass the stretch of a bond to one of its atoms is too low, by up to about half where that atom is much the lighter. Reactants and products are each at their lowest found, and apart, from runs that aren't among those timed here. Free molecules and solids were relaxed in rev-vdW-DF2 too, in cells and meshes of their own, and each method has one cutoff for them and the slab. Atoms count as bonded within 1.22 times the sum of their covalent radii plus 0.1 Å, and hollows of different stacking aren't told apart.", "search": "The learned potential PET-MAD began 18 scans and 40 guesses with the bonds half made, and refined the lowest, which it also tried at 24 other places. Another learned potential climbed from 32 copies of the lowest tops. DFT tried 2 of the lowest paths, and a lower one may exist. Moves between sites and conformers are taken to be faster than the step. One calculator jumped between all these structures, which is the likely cause of any warning on its trajectory's energy.", "known_errors": ["Against 15 barriers of small molecules on Ru, Rh, Ir and NiAl, derived from measurements (three are those of functionals that match molecular beams, one of them RPBE), the mean absolute error was 0.41 eV (46% of the mean size) in rev-vdW-DF2, 0.50 (55%) in r²SCAN+rVV10, 0.35 (39%) in optB88-vdW and 0.16 (18%) in RPBE. On average rev-vdW-DF2 put the 7 from the gas 0.56 eV (77%) too low, the 5 splittings on the surface 0.29 eV (31%) too low and the 3 recombinations 0.28 eV (22%) too high. In rev-vdW-DF2, 29 differences between them of over 0.2 eV (0.87 on average) were 58% off, and 86% had the right sign. So rev-vdW-DF2 missed our pass mark (0.2 eV and 25%, with differences under 50% off and 85% right in sign). RPBE met it. Trends between faces are barely tested. No measured case had a halogen, a precursor or a large ligand, or was on Mo or a silicide.", "In all 26 whole reactions that were checked against tabulated enthalpies (of metal halides, carbonyls and RuO₄), all four methods put the way from the gaseous precursor to the film too far uphill, by a mean 1.6 to 1.9 eV a molecule (47% to 57% of the mean size). Their spread doesn't show this error, and how it's shared among the steps is unknown.", "A random 162 steps were searched again on PET-MAD alone, about three times as hard and from another seed. In rev-vdW-DF2 its top was over 0.1 eV lower (about 14% of a typical barrier) in 24, and that much higher in 11. Only 10 of the lower ones were converged saddles that lead to the products, and those were at most 0.5 eV lower.", "As a test of the program alone, VASP made r²SCAN+rVV10 single points on the same structures for 1099 steps of smaller fragments without spin. Its barriers differed from our DFT code's by a mean 0.004 eV (0.6% of their mean size), and by at most 0.03."], "outcome": "The top is a saddle that was converged on DFT's forces, with a negative curvature along its mode. DFT relaxations from its two sides gave the structures before and after it. Those could stop at 0.05 eV/Å, so either may be a shelf and no true minimum.", "top_above_the_reactants_eV": {"rev-vdW-DF2": 0.19, "r²SCAN+rVV10": 0.23, "optB88-vdW": 0.16, "RPBE": 0.14, "range": "0.09 eV, 50% of their mean size (0.07 eV without RPBE)"}, "top_above_the_free_molecule_eV": {"rev-vdW-DF2": -3.18, "r²SCAN+rVV10": -3.64, "optB88-vdW": -3.07, "RPBE": -2.04, "range": "1.60 eV, 54% of their mean size (0.57 eV without RPBE)", "signs": "agree"}, "reaction_energy_eV": {"rev-vdW-DF2": -0.25, "r²SCAN+rVV10": -0.3, "optB88-vdW": -0.24, "RPBE": -0.22, "range": "0.08 eV, 32% of their mean size (0.06 eV without RPBE)", "signs": "agree"}, "rates": {"about": "By transition-state theory, at kT/h over the highest in free energy of the top and the two sides, with no tunnelling, diffusion or count of equivalent paths. Where two fragments meet, a constant is per site, and is to be multiplied by both coverages. The adsorbate's atoms vibrate harmonically on a rigid slab, with imaginary modes and those under 50 cm⁻¹ raised to that, which understates the entropy of what is loosely bound.", "°C": [200, 300, 400], "forward": {"rev-vdW-DF2_zero_point_change_to_the_top_eV": 0.0, "rev-vdW-DF2_prefactor_over_the_top_at_300_°C_per_s": "1.9e+12", "log10_rate_constant_per_s": {"rev-vdW-DF2": [10.3, 10.6, 10.9], "r²SCAN+rVV10": [9.8, 10.3, 10.6], "optB88-vdW": [10.6, 10.9, 11.1], "RPBE": [10.8, 11.1, 11.2], "range": [1.0, 0.8, 0.6], "range_without_RPBE": [0.8, 0.6, 0.5]}}, "backward": {"rev-vdW-DF2_zero_point_change_to_the_top_eV": 0.01, "rev-vdW-DF2_prefactor_over_the_top_at_300_°C_per_s": "1.2e+12", "log10_rate_constant_per_s": {"rev-vdW-DF2": [7.3, 8.1, 8.7], "r²SCAN+rVV10": [6.3, 7.3, 8.0], "optB88-vdW": [7.7, 8.5, 9.0], "RPBE": [8.1, 8.8, 9.3], "range": [1.8, 1.5, 1.3], "range_without_RPBE": [1.4, 1.2, 1.0]}}, "from_the_gas": {"about": "Of an ideal gas that is trapped at every collision, and then either leaves or takes this step, on 15 sites a nm².", "collisions_per_site_and_s_at_10_Pa": [6900.0, 6300.0, 5800.0], "log10_chance_per_collision": {"rev-vdW-DF2": [0.0, 0.0, 0.0], "r²SCAN+rVV10": [0.0, 0.0, 0.0], "optB88-vdW": [0.0, 0.0, 0.0], "RPBE": [0.0, 0.0, 0.0], "range": [0.0, 0.0, 0.0], "range_without_RPBE": [0.0, 0.0, 0.0]}}}, "in_rev-vdW-DF2": {"apart": {"Al(CH3)2Br*": "Al to 7 Mo; Br to 1 Mo; C to 1 Mo (×2)", "Al(CH3)2*": "Al to 7 Mo; C to 1 Mo (×2)", "Br*": "Br to 3 Mo"}, "along_the_path": {"before": {"eV_against_the_top_on_the_structures_mesh": -0.17, "parting_Al1–Br2_Å": 2.62, "bonded": "Al to 7 Mo; Br to 1 Mo; C to 1 Mo (×2)"}, "top": {"eV_against_the_top_on_the_structures_mesh": 0.0, "parting_Al1–Br2_Å": 3.9, "bonded": "Al to 7 Mo; Br to 1 Mo; C to 1 Mo (×2)"}, "after": {"eV_against_the_top_on_the_structures_mesh": -0.5, "parting_Al1–Br2_Å": 4.87, "bonded": "Al to 7 Mo; Br to 3 Mo; C to 1 Mo (×2)"}}, "at_the_top": {"bonds_to_the_slab_Å": {"Al1–Mo(s)": [2.62, 2.69, 2.69, 2.88, 3.01, 3.12, 3.13], "Br2–Mo(s)": [2.5], "C3–Mo(s)": [2.36], "C7–Mo(s)": [2.37]}, "own_bonds_Å": {"Al1–C3": 2.13, "Al1–C7": 2.13}, "bader_charge_e": -0.38, "bader_charges_e": {"Al1": 1.48, "Br2": -0.55, "C3": -0.71, "C7": -0.72}, "work_function_eV": {"clean": 4.27, "with_it": 4.19}, "d_band_centre_of_the_bonded_atoms_when_clean_eV": -0.17, "largest_move_of_a_slab_atom_Å": 0.15, "wavenumbers_cm-1": "44i 26 106 117 138 168 178 196 205 244 287 311 446 453 507 555 603 640 1176 1188 1344 1358 1380 1389 2808 2809 2908 2913 2974 2978", "structure_Å": "Al1 0.00 0.00 1.03; Br2 -2.39 -2.75 2.44; C3 1.59 -0.64 2.30; H4 2.26 -1.53 2.19; H5 0.82 -1.03 2.99; H6 2.13 0.16 2.83; C7 -0.85 1.48 2.30; H8 -1.14 0.66 3.00; H9 -0.13 2.13 2.83; H10 -1.82 2.02 2.19; Mo(s) -0.07 -0.09 -1.58; Mo(s) -2.57 0.37 -0.69; Mo(s) 1.61 1.84 -0.72; Mo(s) 0.74 -2.50 -0.70; Mo(s) -1.78 -2.06 0.12; Mo(s) -0.90 2.35 0.10; Mo(s) 2.46 -0.55 0.11"}}, "notes": ["No barrier was sought between the gas and its adsorbed state."], "run_times": ["a search for a fragment's poses with the learned potential PET-MAD (94 atoms): 542 s on 16 vCPUs (AMD EPYC).", "a search for a step's saddles with the learned potential PET-MAD (94 atoms): 863 s on 16 vCPUs (Intel Xeon).", "rev-vdW-DF2 search for a saddle and its ends in our DFT code, with the learned potential PET-MAD choosing the steps (94 atoms): 1,219 s on 16 vCPUs (Intel Xeon).", "rev-vdW-DF2 relaxation of a slab in our DFT code (84 atoms): 71 s on 16 vCPUs (Intel Xeon).", "rev-vdW-DF2 single point on a slab in our DFT code, with a search for lower electronic states, 3 runs (84 to 94 atoms): 55 to 970 s each on 16 vCPUs (AMD EPYC, Intel Xeon).", "r²SCAN+rVV10 single point on a slab in our DFT code, with a search for lower electronic states, 2 runs (84 to 94 atoms): 183 to 584 s each on 16 vCPUs (AMD EPYC, Intel Xeon).", "optB88-vdW single point on a slab in our DFT code, with a search for lower electronic states, 2 runs (84 to 94 atoms): 81 to 271 s each on 16 vCPUs (Intel Xeon).", "RPBE single point on a slab in our DFT code, with a search for lower electronic states, 2 runs (84 to 94 atoms): 88 to 168 s each on 16 vCPUs (AMD EPYC, Intel Xeon).", "searches for saddles and their ends with a learned potential, and not DFT (94 atoms): 29 s on one shared H100.", "rev-vdW-DF2 force constants of an adsorbate by finite differences in our DFT code, 2 runs (94 atoms): 1,049 to 2,205 s each on 16 vCPUs (Intel Xeon)."]}